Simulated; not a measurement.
{"formula": "BaGa2", "space_group": "P6/mmm", "property": "plasma frequency and Fermi velocity", "method": {"name": "r²SCAN", "program": "The DFT code and BoltzTraP2 26.3.1", "known_error": "In our tests on 28 metals, its plasma frequencies missed the measured ones by 13% in the median and were mostly too high, most of all in the magnets Fe and FeSn, at 1.7 and 2.6 times the measured."}, "notes": ["BoltzTraP2 interpolated the bands from 480 irreducible k-points. The sums over the Fermi surface are at 300 K, without spin–orbit coupling. The plasma frequency is Drude's, unscreened. All electrons are taken to have one mean free path λ, which isn't calculated. Correlations that make electrons heavier are left out."], "caution": "The crystal's structure or ground state is in some doubt; see the notes after the results.", "structure": {"cell": {"a": 4.411, "c": 5.14}, "sites": [["Ba", "1a", 0, 0, 0], ["Ga", "2d", "1/3", "2/3", 0.5]], "relaxed_in": "r²SCAN", "starting_structure": "a calculated one from the Materials Project"}, "values": {"plasma_frequency_eV": 2.97, "rms_fermi_velocity_1e5_m_per_s": 3.98, "resistivity_times_mean_free_path_1e-16_ohm_m2": 26.0, "lowest_plasma_frequency_eV": 1.72, "highest_plasma_frequency_eV": 3.43, "resistivity_times_mean_free_path_along_best_axis_1e-16_ohm_m2": 19.8, "resistivity_times_mean_free_path_along_worst_axis_1e-16_ohm_m2": 69.3}, "ground_state": {"method": "r²SCAN", "program": "dft", "energy_above_hull_meV_per_atom": 0, "magnetic_order": "none"}, "notes_on_the_results": {"notes": ["The plasma frequency is 3.43 eV in the ab plane and 1.72 along c, with a root mean square of 2.97.", "The resistivity times λ is 19.8 × 10⁻¹⁶ Ω m² in the ab plane and 69.3 along c, with a harmonic mean of 26.0.", "The remaining notes are on the crystal's structure and ground state.", "Learned potentials relaxed some other structures of this formula and put them higher, and DFT didn't calculate them, so one may still be lower."]}, "run_times": {"this_property": ["r²SCAN single point with band energies, 5 runs (3 atoms, 648 k-points): from 8 s (bands at 480 k-points) to 14 s (bands at 320 k-points) on 4 vCPUs, summing to 52 s.", "BoltzTraP2, band interpolation and Boltzmann transport, 3 runs (3 atoms, 3 bands): from 5 s (189 irreducible k-points) to 6 s (80 irreducible k-points) on 4 vCPUs (AMD EPYC), summing to 16 s.", "Together these used 4.5 vCPU-minutes."]}}